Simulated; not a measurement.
{"formula": "IrSb2", "space_group": "Pnnm", "property": "orbital make-up of the electronic states", "method": {"name": "r²SCAN, with Löwdin's projections of the states", "program": "our DFT code", "known_error": "In our tests on 61 crystals, our DFT code and VASP agreed within 0.05 eV on a centre and 1 point on a share nine times in ten, but another choice of orbitals often changes a share by 10 to 60% of itself, and typically moves a centre by 0.1 eV, or by 0.3 for an early metal's d and 0.7 for a metal's p."}, "notes": ["Our DFT code projects the states on free atoms' orbitals, made orthogonal by Löwdin's method, and our own script averages over energy, so counts and shares are approximate.", "A shell's centre is the mean energy of the middle 80% of its filled states, over all its element's atoms, and its marks are the means around their 10% and 90% points. Its count includes its share of the bonds, so a formally empty shell has one too.", "Energies are from the Fermi level, and states are counted down to −12 eV, or −17 for Sb 5s and Sb 5p. A shell may have gaps between its marks, so its centre is a mean and needn't be a level. Weight in a distant band can pull a mark far out, and the centre too.", "Densities of states are of both spins, and are converged to about 5%, except beside narrow peaks and in dips. Those at the Fermi level are averaged over about 0.1 eV, so beside a steep edge they take in its tail.", "The rest of the states lies in shells that aren't named, such as most elements' outer s, or in no orbital, as between the atoms. Most metals' empty p shells aren't projected on, so their neighbours' counts and shares take in part of that weight.", "These states are calculated without spin–orbit coupling, which would split Ir 5d and Sb 5p."], "caution": "The crystal's structure or ground state is in some doubt; see the notes after the results.", "values": {"filled_shells": {"Ir 5d": {"electrons_per_atom": 8.2, "centre_eV": -2.78, "lower_mark_eV": -5.1, "upper_mark_eV": -1.1}, "Sb 5s": {"electrons_per_atom": 1.7, "centre_eV": -9.42, "lower_mark_eV": -11.4, "upper_mark_eV": -4.7}, "Sb 5p": {"electrons_per_atom": 3.2, "centre_eV": -3.28, "lower_mark_eV": -6.8, "upper_mark_eV": -0.7}}, "states_at_the_fermi_level_per_eV_per_atom": 0.31, "mean_states_per_eV_per_atom_in_ranges_from_the_fermi_level": {"−1.5 to 0 eV": 0.69, "−0.3 to 0 eV": 0.39, "0 to 0.3 eV": 0.26, "0 to 1.5 eV": 0.19}, "shares_at_the_fermi_level_percent": {"Sb 5p": 58, "Ir 5d": 33, "Sb 5s": 4, "the rest": 5}, "states_at_the_fermi_level_per_eV_per_atom_of_its_element": {"Ir 5d": 0.31, "Sb 5s": 0.018, "Sb 5p": 0.27}}, "structure": {"cell": {"a": 5.587, "b": 6.587, "c": 3.697}, "sites": [["Ir", "2a", 0, 0, 0], ["Sb", "4g", 0.1988, 0.3633, 0]], "relaxed_in": "r²SCAN", "starting_structure": "a calculated one from the Alexandria database"}, "ground_state": {"method": "r²SCAN", "program": "our DFT code", "energy_above_hull_meV_per_atom": 43, "magnetic_order": "none"}, "notes_on_the_results": {"notes": ["Within 1.5 eV of the Fermi level the density of states, per eV and atom and averaged over about 0.1 eV, is highest (1.14) at −1.10 eV. It stays above half of that from −1.48 to −0.43 eV. Within 1.5 eV of the Fermi level it is lowest (0.14) at +1.15 eV.", "The remaining notes are on the crystal's structure and ground state.", "The crystal lies 43 meV per atom above another structure of this formula, one from the Materials Project in space group P2_1/c."]}, "run_times": {"this_property": ["Our DFT code, r²SCAN single point with density of states (6 atoms, 420 k-points, 2,160-point k-mesh for the density of states): 18 s on 16 vCPUs (Intel Xeon)."]}}